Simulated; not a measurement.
{"film": "amorphous In–Ga–Sn oxide (In:Ga:Sn = 4:1:1)", "defect": "a proton", "series": "Protons in whole cells of amorphous oxides, from film to film", "method": "Plane-wave PAW DFT in our DFT code, at the one k-point (¼, ¼, ¼) and at the film's own fixed lattice. r²SCAN found the structures, with the middle of a smooth cutoff at 330 eV in the searches and then at 540 eV. HSE06, DD-PBE0 and HISS are single points at those structures, at 510 eV. DD-PBE0 has 1/ε∞ = 0.254 of exact exchange, by the film's calculated ε∞, and HISS is a double range-separated hybrid. An even number of electrons was relaxed without spin, and then tested for a lower magnetic state in r²SCAN, but not in the hybrids. \"HSE06, relaxed\" has each structure converged again in HSE06. The search alone was at the k-point (½, ½, ½). A site is named by the metals about its O in the perfect film. The proton was relaxed from three starts on every O, and from more on the lower ones, with no anneal of the film. The hydride was relaxed in holes throughout the cell, and again about the lowest. A minimum or a hop wasn't kept if its atoms that move over 0.5 Å are 20 or more, and form a chain across the cell, and so join their own images. A glass can relax for good when it's disturbed. So at low or limiting minima the defect was undone and the film relaxed, and any gain of over 0.05 eV was added back there, and at each minimum that is nearer to that film than to the first. That test can miss a gain, so a low site may still owe some of its depth to one. It can also find a gain that a form hadn't taken, which puts that form too high. At −1, H was also searched throughout the cell as a hydroxyl beside two electrons that metals trap, mostly by drawing two metals together as the O between them made way, or by making room for a lone pair on any Sn, Sb or Ge. That search was at (¼, ¼, ¼), and passed over any form whose undoing left the glass itself lower. Each such form has its own correction for images. It had no hops, so how fast it arises is unknown. Hops between those minima were then tried in rounds, the likeliest to carry the flow first, by nudged elastic bands or from guessed saddles, and each saddle was converged and relaxed down both sides. It gets the lesser of their gains, and lies no lower than either. A converged elastic band also joins its own ends, at its top, and a low one that failed to was run longer, with twice the images. A band can step over a narrow saddle or a gain, or pass through a minimum or a hop that spans the cell, and so may join its ends too low. The search paired only minima whose O lie within 3.5 Å in the perfect film, and tried at most two hops between two O. But the film can shift two O together, so a last stage also allowed pairs whose O lie further apart, and any hop that was guessed to be low. It tried those that were likely to lower the way across, in up to six rounds. The long-range barrier is the top of the lowest way that was found from a site to its own periodic image, over the cell's lowest site, without the zero-point energy. The diffusivity D is that of one defect in equilibrium on the whole periodic network, as the mean of three axes. The search aims at the lowest way in any direction, so D is often that of one channel, which repeats from cell to cell. Rates are from harmonic transition-state theory with quantum modes and no thermal expansion, times Skodje and Truhlar's tunnelling factor for a parabolic barrier. A prefactor is one saddle's rate divided by exp(−barrier/kT), so it includes the zero-point energy, which the barrier leaves out. Every method's rate has r²SCAN's prefactor, in which any other mode within 15 cm⁻¹ of zero counts as 15. The modes are the whole cell's, at the search's settings. A site's share of the time includes its vibrations' free energy, and a rate from the lowest site counts only for that site's share. Only the sites and saddles that matter most were converged at 540 eV, and have their own hybrids and modes. The rest keep the search's energies, moved as those moved on average, though a hybrid can reorder them by a few tenths of an eV. A step's free energy is never taken as lower than that of either end. Where unconverged minima more than halved D in that way, the weightiest were converged too. A missed hop would make D too low, and a missed deeper site too high. A real film also has rarer and deeper sites than one cell, and other defects that trap, so fewer defects should move more slowly there. A formation energy has the Fermi level at the same method's conduction edge, with the atoms at rest, counts O from ½O₂ and H from ½H₂, and has Kumagai and Oba's correction for a charge's images, as the mean over the cell's converged structures at that charge. The level is the Fermi level at which the lowest forms that were found at the two charges tie, wherever they lie in the cell. It's counted from that edge, so one in the gap is negative. D at the edge is for the Fermi level at the conduction edge, if the proton freely becomes the cell's lowest hydride or, where that was searched, its lowest hydroxyl beside two trapped electrons, which are assumed not to move. It counts H's own three modes in each. A hydride can in fact hop, which may raise it by several decades where the (+1/−1) level is in the gap, while a lower form at −1 would lower it. A metal counts as bonded to O and to H within 2.65 and 2.45 Å for In, 2.35 and 2.2 Å for Ga and 2.6 and 2.35 Å for Sn. A bond to O is broken or made if it passes that by 0.15 Å on both sides.", "film's_making": "The film is modelled by 6 cubic and periodic cells of 155 atoms, with no surface and no hydrogen of their own. They're fully oxidised (In at +3, Ga at +3, Sn at +4), so no cation dopes them, and they have no carriers. A learned potential cooled each from a melt, at 30 K/ps from 1,900 to 700 K, at no pressure. Its cations began mixed at random, and cells so small can't show whether they would separate. r²SCAN relaxed the cells to zero pressure, though a cube keeps a shear stress, mostly of 1 to 2 GPa, and aged them: it put a vacancy (neutral, and +2) or a proton at each O, or a hydride beside each metal atom, relaxed, undid that and relaxed again, and kept forms that were over 0.04 eV lower with no O–O or metal–metal bond. A wider search can still find lower ones. A sputtered or ALD film isn't made so, and its structure may differ.", "known_errors": "The following tests are of the same methods in amorphous In–Ga–Zn oxides, and not in this film. In six cells of different compositions, r²SCAN's search went on with more starts at every O and about 70% more hops, but within its limits on which minima it pairs. That moved the barrier by at most 0.04 eV (3%), and D at 300 °C by at most 0.4 of a decade. An anneal by a learned potential, of 32 ps at up to 900 K, then led to a deeper site in two, by 0.12 and 0.18 eV (9 and 15% of the barrier, and about a decade in D), or in all six, by up to 0.5, if changes that span the cell count. In 14 cells the lowest site and the two weightiest saddles were converged again in a cell eight times as large, in r²SCAN at the lower cutoff and with no new search. The heights of 27 saddles moved by 0.12 eV (root mean square; 9% of the mean barrier), and by up to 0.3, while 1 didn't converge. None of those cells was of lowered density. Some of a site's depth in a hybrid may be a gain of the film's that r²SCAN lacks. The remaining tests were of single hops in such films. At the full cutoff and with opposite finite differences, 12 hops' r²SCAN prefactors moved by 0.08 of a decade (root mean square; 20%), but the harmonic approximation itself wasn't tested. At the same structures, 31 r²SCAN barriers differed in VASP by 0.05 eV (root mean square; 6%). Against the RPA at the same structures, 36 barriers of defects with H were on average 12% lower in r²SCAN, and 7 to 8% in HSE06 and DD-PBE0, while HISS's scattered by 12%. For 24 of bare vacancies, the root mean square difference was 5% in HSE06 and DD-PBE0, 10% in r²SCAN and 14% in HISS.", "lab_check": "Nothing that this method gives for defects in this film has been checked against measurements. Against six measured amorphous oxides with Sn or Mg, HSE06's gaps were on average 31% too narrow, and HISS's and DD-PBE0's 12 and 15% off (root mean squares). What follows is of the same method in oxides of In, Ga and Zn alone. For H⁺ in crystalline In₂O₃, HSE06's diffusivity at 450 °C was 6 times the measured one, within our bar of 30 times, but its activation energy was 44% (0.21 eV) too high, which misses our bar of 25%. In amorphous InGaZnO₄, HSE06's diffusivity (a geometric mean of eight cells) was off from four measured ones by a factor of 12 (from the logarithms' root mean square), within the bar of 30, being about 12 times too low at 100 °C and 19 times too high at 400. Its activation energy was 54% (0.44 eV) over the slope through those four, which misses the bar of 25%, and the other methods' were 46 to 68% over. The search was widened after the first comparison, in which HSE06 had a factor of 14 and 61%. The four are from one study, by way of a later paper's figure, of films rich in H whose ratio we took to be 1:1:1, and don't lie on one line: deuterium's slope up to 200 °C is 0.89 eV, and H's from 300 °C is 1.29. In crystalline ZnO, where we set no bar as measured slopes disagree, HSE06's diffusivity at 300 °C was about 85 times two measured ones, which traps may lower. Models of films' anneals and transistors' drift that were built on like calculations have missed their tests against measurements.", "cell": {"name": "cell 3", "atoms": "In40 Ga10 Sn10 O95", "side_Å": 12.5, "film's_density_g/cm³": 6.61, "defects_per_cm³": "5e+20"}, "search": "426 relaxations and 370 tried hops (10 of them in the last stage) gave 296 minima and 285 saddles that were kept. Of those, 6 sites and 8 tops were converged at 540 eV and kept, which in r²SCAN at 300 °C have 99% of the defect's time and 49% of the resistance. The main ones are given.", "lowest_sites": [{"site": "O 98 (In2Ga)", "hydrogen": [{"nearest_O_Å": 0.994, "next_O_Å": 1.66, "between_those_O_Å": 2.61, "nearest_O's_metals": "Ga at 2.03 Å (5 O), In at 2.11 Å (6 O), In at 2.19 Å (7 O)", "Bader_charge_e": 0.63}], "film's_change": {"furthest_move": "In by 0.59 Å", "move_over_0.5_Å": "1 In", "bonds_broken": "3 In–O", "bonds_made": "1 In–O"}, "over_the_lowest_eV": {"r²SCAN": 0.0, "HSE06": 0.0, "DD-PBE0": 0.0, "HISS": 0.0, "HSE06, relaxed": 0.0}, "share_of_the_defect's_time_in_r²SCAN": {"100 °C": "9%", "400 °C": "8%"}}, {"site": "O 98 (In2Ga)", "hydrogen": [{"nearest_O_Å": 0.999, "next_O_Å": 1.62, "between_those_O_Å": 2.59, "nearest_O's_metals": "Ga at 2.01 Å (5 O), In at 2.11 Å (6 O), In at 2.21 Å (7 O)", "Bader_charge_e": 0.63}], "film's_change": {"furthest_move": "O by 0.40 Å", "bonds_broken": "1 In–O"}, "over_the_lowest_eV": {"r²SCAN": 0.02, "HSE06": 0.12, "DD-PBE0": 0.12, "HISS": 0.22, "HSE06, relaxed": 0.0}, "share_of_the_defect's_time_in_r²SCAN": {"100 °C": "66%", "400 °C": "55%"}, "notes": ["Converging it again in HSE06 moved an atom by 0.7 Å, to the same structure as another site, so the two count once in relaxed HSE06."]}], "lowest_way_across_in_r²SCAN": {"steps": 22, "sites": "O 128 (InGa3), O 71 (In2Sn), O 138 (InGaSn), O 98 (In2Ga), O 70 (In4), O 123 (In4), O 89 (In2Sn), O 141 (In2Sn), O 60 (In3Sn), O 90 (InSn2), O 124 (In2Sn), O 133 (InGa2), O 101 (InGaSn), O 128 (InGa3)"}, "limiting_steps": [{"step": "the proton turns on its O", "top": "a saddle", "sites": ["InGaSn2"], "H_moves_Å": 2.3, "film's_change": {"furthest_move": "O by 0.97 Å", "move_over_0.5_Å": "2 O and 1 Ga", "bonds_broken": "1 Ga–O and 1 Sn–O", "bonds_made": "2 In–O, 1 Ga–O and 1 Sn–O"}, "hydrogen": [{"nearest_O_Å": 0.962, "next_O_Å": 2.19, "between_those_O_Å": 2.77, "nearest_O's_metals": "In at 2.21 Å (6 O), Sn at 2.27 Å (6 O), Sn at 2.55 Å (6 O)", "Bader_charge_e": 0.53}], "atoms_within_3.5_Å_of_the_moving_H_xyz": "H 0.00 0.00 0.00; O 0.33 -0.84 0.34; Ga 0.97 1.89 0.01; O 1.16 0.97 -1.58; In -1.50 -1.91 -0.32; O 1.66 1.23 1.57; O -1.92 -0.31 1.94; O -1.54 -0.77 -2.16; Sn 1.65 -0.71 2.18; O -0.62 2.89 -0.11; Sn 2.08 -1.96 -1.14; Ga -0.04 0.09 -3.10; O 0.47 -3.12 -0.67; O -2.86 1.33 -0.82; Ga -1.70 2.45 -1.61; O 2.79 -1.80 0.77; O 1.18 -1.44 -2.90", "imaginary_wavenumber_cm⁻¹": 438, "over_the_lowest_site_eV": {"r²SCAN": 1.28, "HSE06": 1.44, "DD-PBE0": 1.44, "HISS": 1.55, "HSE06, relaxed": 1.47}, "prefactor_from_r²SCAN's_lowest_site_THz": {"100 °C": 29.0, "200 °C": 27.0, "300 °C": 27.0, "400 °C": 27.0}, "share_of_the_network's_resistance_in_r²SCAN": {"100 °C": "34%", "400 °C": "16%"}}, {"step": "the proton moves to another O, with its O–H bond whole at the top", "top": "a saddle", "sites": ["In2Ga", "InGaSn"], "H_moves_Å": 3.72, "film's_change": {"furthest_move": "O by 0.71 Å", "move_over_0.5_Å": "1 O", "bonds_made": "1 Sn–O"}, "hydrogen": [{"nearest_O_Å": 0.962, "next_O_Å": 1.84, "between_those_O_Å": 2.55, "nearest_O's_metals": "Sn at 1.98 Å (5 O), In at 2.09 Å (5 O)", "Bader_charge_e": 0.56}], "atoms_within_3.5_Å_of_the_moving_H_xyz": "H 0.00 0.00 0.00; O -0.69 0.28 -0.61; O 1.27 1.04 0.83; In 1.12 -1.89 0.55; In 0.05 2.23 -0.44; O 1.53 -1.02 -1.51; Sn -2.04 -1.12 -0.92; O -0.97 -2.27 0.43; In 0.48 1.00 2.83; O 1.27 -1.14 2.63; O -2.54 1.68 1.09; O -1.32 -0.09 2.97; O -0.64 2.46 -2.37", "over_the_lowest_site_eV": {"r²SCAN": 1.23, "HSE06": 1.3, "DD-PBE0": 1.31, "HISS": 1.43, "HSE06, relaxed": 1.28}, "share_of_the_network's_resistance_in_r²SCAN": {"100 °C": "18%", "400 °C": "7%"}}, {"step": "the proton turns on its O", "top": "a saddle", "sites": ["In3Ga"], "H_moves_Å": 1.75, "film's_change": {"furthest_move": "In by 0.90 Å", "move_over_0.5_Å": "1 In and 2 O", "bonds_broken": "1 In–O", "bonds_made": "1 In–O"}, "hydrogen": [{"nearest_O_Å": 0.974, "next_O_Å": 2.14, "between_those_O_Å": 3.03, "nearest_O's_metals": "In at 2.16 Å (5 O), In at 2.19 Å (6 O)", "Bader_charge_e": 0.57}], "atoms_within_3.5_Å_of_the_moving_H_xyz": "H 0.00 0.00 0.00; O -0.06 -0.50 0.83; O -0.15 1.82 -1.12; O -0.68 -0.76 -2.10; In -2.08 -1.09 0.34; In 1.98 1.04 -0.86; In 1.61 -1.91 0.77; O 2.11 1.03 1.22; O -2.64 0.72 -0.29; O 2.28 -1.11 -1.14; In -1.67 2.28 0.68; Ga 0.97 0.71 2.74; Sn -0.48 1.03 -3.04; O -0.17 2.33 2.41; O -1.43 -3.07 0.62", "imaginary_wavenumber_cm⁻¹": 80, "over_the_lowest_site_eV": {"r²SCAN": 1.29, "HSE06": 1.37, "DD-PBE0": 1.37, "HISS": 1.5}, "prefactor_from_r²SCAN's_lowest_site_THz": {"100 °C": 4.9, "200 °C": 5.0, "300 °C": 5.1, "400 °C": 5.3}, "share_of_the_network's_resistance_in_r²SCAN": {"100 °C": "5%", "400 °C": "6%"}, "notes": ["Here, a run in relaxed HSE06 failed."]}, {"step": "the proton moves to another O, with its O–H bond whole at the top", "top": "a saddle", "sites": ["In4", "In3Ga"], "H_moves_Å": 2.39, "film's_change": {"furthest_move": "In by 1.12 Å", "move_over_0.5_Å": "4 In and 5 O", "bonds_broken": "6 In–O", "bonds_made": "6 In–O and 1 Sn–O"}, "hydrogen": [{"nearest_O_Å": 0.987, "next_O_Å": 1.75, "between_those_O_Å": 2.62, "nearest_O's_metals": "Ga at 2.21 Å (6 O), In at 2.26 Å (6 O), In at 2.34 Å (6 O), In at 2.58 Å (5 O)", "Bader_charge_e": 0.58}], "atoms_within_3.5_Å_of_the_moving_H_xyz": "H 0.00 0.00 0.00; O -0.98 -0.09 0.05; O 1.44 -0.45 -0.90; In -0.52 -0.36 -2.15; O 1.08 1.45 1.35; In 1.94 -0.64 1.13; In -0.54 2.42 0.45; In -1.47 -2.34 0.45; O 0.60 1.28 -2.69; O 1.31 -2.62 0.95; Ga -2.98 0.66 -0.53; O -2.03 2.25 -0.94; O -0.77 -2.00 2.42; O -1.48 -2.31 -1.79; In 2.79 0.94 -1.66", "imaginary_wavenumber_cm⁻¹": 76, "over_the_lowest_site_eV": {"r²SCAN": 1.4, "HSE06": 1.37, "DD-PBE0": 1.38, "HISS": 1.41, "HSE06, relaxed": 1.38}, "prefactor_from_r²SCAN's_lowest_site_THz": {"100 °C": 5.7, "200 °C": 5.9, "300 °C": 6.0, "400 °C": 6.1}, "share_of_the_network's_resistance_in_r²SCAN": {"100 °C": "0%", "400 °C": "2%"}, "sets_the_barrier_in": ["HISS"]}], "long-range_barrier_eV": {"r²SCAN": 1.23, "HSE06": 1.31, "DD-PBE0": 1.32, "HISS": 1.41, "HSE06, relaxed": 1.32}, "its_range_across_methods": {"eV": 0.18, "percent_of_their_mean": 13}, "that_barrier_plus_the_lowest_site's_formation_energy_eV": {"r²SCAN": -0.28, "HSE06": -0.21, "DD-PBE0": 0.1, "HISS": 0.1, "HSE06, relaxed": -0.14}, "level_(+1/−1)_between_the_lowest_forms,_with_H⁻_alone_at_−1,_from_the_conduction_edge_eV": {"r²SCAN": 1.43, "HSE06": 1.37, "DD-PBE0": 1.05, "HISS": 1.04, "HSE06, relaxed": 1.31}, "that_level_with_the_lower_of_H⁻_and_a_hydroxyl_beside_two_trapped_electrons_eV": {"r²SCAN": 0.75, "HSE06": 0.67, "DD-PBE0": 0.36, "HISS": 0.4, "HSE06, relaxed": 0.59}, "methods_agree_on_that_one's_sign": true, "note_on_it": "In r²SCAN it rests on a shallow trap, whose electrons the band may take in a larger cell.", "diffusivity": {"100 °C": {"log10_of_D_in_cm²/s": {"r²SCAN": -18.7, "HSE06": -18.9, "DD-PBE0": -19.0, "HISS": -19.9, "HSE06, relaxed": -18.8}, "range_in_decades": 1.2, "log10_of_D_at_the_edge": "the same", "proton's_over_deuteron's_in_r²SCAN": 1.3}, "200 °C": {"log10_of_D_in_cm²/s": {"r²SCAN": -15.2, "HSE06": -15.2, "DD-PBE0": -15.3, "HISS": -16.0, "HSE06, relaxed": -15.1}, "range_in_decades": 0.9, "log10_of_D_at_the_edge": "the same", "proton's_over_deuteron's_in_r²SCAN": 1.3}, "300 °C": {"log10_of_D_in_cm²/s": {"r²SCAN": -12.9, "HSE06": -12.8, "DD-PBE0": -12.9, "HISS": -13.4, "HSE06, relaxed": -12.7}, "range_in_decades": 0.8, "log10_of_D_at_the_edge": "the same", "proton's_over_deuteron's_in_r²SCAN": 1.4}, "400 °C": {"log10_of_D_in_cm²/s": {"r²SCAN": -11.3, "HSE06": -11.1, "DD-PBE0": -11.2, "HISS": -11.6, "HSE06, relaxed": -11.0}, "range_in_decades": 0.6, "log10_of_D_at_the_edge": "the same", "proton's_over_deuteron's_in_r²SCAN": 1.4}}, "Arrhenius_fit_of_D": {"activation_energy_eV": {"r²SCAN": 1.24, "HSE06": 1.28, "DD-PBE0": 1.29, "HISS": 1.38, "HSE06, relaxed": 1.31}, "log10_of_D0_in_cm²/s": {"r²SCAN": -2.0, "HSE06": -1.5, "DD-PBE0": -1.5, "HISS": -1.3, "HSE06, relaxed": -1.2}}, "notes": ["The defect was undone at 65 minima of charge +1, and the film gained under 0.05 eV at each.", "At 2 of these sites and saddles the modes failed, or didn't suit a minimum or a saddle, so the others' stand in.", "In r²SCAN, HSE06, DD-PBE0 and relaxed HSE06 the barrier rests on a top that has only the search's energy, moved as the others' were.", "At 1 of the converged sites and tops the run in relaxed HSE06 failed or moved away, so the HSE06 single point stands in, plus the others' mean change on relaxing.", "At 1 of the sites and tops that matter the run at the full cutoff failed or moved away, so the search's energy stands in."], "run_times": ["rough r²SCAN relaxations of a search, in our DFT code, 71 runs (155 atoms): 41 to 369 s each on 4 vCPUs (AMD EPYC, AMD EPYC 9755, Intel Xeon).", "rough r²SCAN searches for saddles, from guesses or nudged elastic bands, with their descents, in our DFT code, 368 runs (156 atoms): 85 to 4,884 s each on 4 vCPUs (AMD EPYC, Intel Xeon).", "r²SCAN relaxation and single point, in our DFT code, 6 runs (156 atoms): 157 to 308 s each on 8 vCPUs (AMD EPYC, Intel Xeon).", "single points in HSE06, DD-PBE0, HISS, with the search for lower states, in our DFT code, 14 runs (156 atoms): 39 to 64 s each on one H100.", "HSE06 relaxation and single point, in our DFT code, 6 runs (156 atoms): 23 to 28 s each on one H100.", "the whole cell's rough r²SCAN force constants, by finite differences, in our DFT code, 15 runs (156 atoms): 119 to 162 s each on one H100.", "r²SCAN saddle search and single point, in our DFT code, 8 runs (156 atoms): 195 to 655 s each on 8 vCPUs (AMD EPYC, Intel Xeon).", "HSE06 saddle search and single point, in our DFT code, 7 runs (156 atoms): 29 to 43 s each on one H100.", "the molecule H₂ in each method, in our DFT code (2 atoms): 42 s on one H200."]}